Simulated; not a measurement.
{"formula": "Sc6Ni2N", "space_group": "P2_1/c", "property": "Bader charges", "method": {"name": "r²SCAN, with Bader's analysis of the density", "program": "our DFT code", "known_error": "In our tests on over 100 crystals, our DFT code's and VASP's mean charges of an element differed by 0.01 e in the median, and by about 0.3 e at most, in perchlorates, where our DFT code's match a calculation with all the electrons."}, "notes": ["A Bader charge is not an oxidation state: in a salt it's usually smaller, and in an alloy it also counts how the atoms share the space.", "Our own script averages the atoms' charges, and gives any maximum of the density on a bond between two like atoms of a non-metal or metalloid to those atoms.", "Electrons between the atoms, as in an electride, count as an atom's unless the density has a maximum there."], "structure": {"cell": {"a": 5.946, "b": 6.205, "c": 10.548, "beta": 123.86}, "sites": [["Sc", "4e", 0.1372, 0.0341, 0.2425], ["Sc", "4e", 0.2436, 0.7011, 0.0558], ["Sc", "4e", 0.3562, 0.1891, 0.0528], ["Ni", "4e", 0.2771, 0.0672, 0.7532], ["N", "2a", 0, 0, 0]], "relaxed_in": "r²SCAN", "starting_structure": "a calculated one from the Alexandria database"}, "values": {"mean_charges_e": {"Sc": 1.36, "Ni": -2.76, "N": -2.01}, "mean_basin_volumes_Å3": {"Sc": 13.1, "Ni": 31.7, "N": 14.4}, "electrons_outside_the_atoms_per_formula_unit": 0.61}, "ground_state": {"method": "r²SCAN", "program": "our DFT code", "energy_above_hull_meV_per_atom": 21, "magnetic_order": "none"}, "notes_on_the_results": {"notes": ["The density has maxima away from the nuclei, whose 0.61 electrons per formula unit belong to no atom.", "The basins leave out 3% of the cell, where the density is under 0.001 electrons per bohr³ or belongs to no atom."]}, "run_times": {"this_property": ["Our DFT code, r²SCAN single point with Bader charges (18 atoms, 294 k-points): 33 s on 16 vCPUs (AMD EPYC)."]}}